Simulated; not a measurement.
{"formula": "In4Ga3Sn2", "space_group": "C2/c", "property": "relaxed structure and formation energy", "method": {"name": "r²SCAN", "program": "dft", "known_error": "On alloys and other crystals with few anions or none in our tests, it missed measured formation enthalpies by 0.05 eV per atom and volumes by 1.5% on average. Its competing phases and elements may have used any of our builds. Put on one zero, their energies agreed within 0.13 meV per atom in nine of ten, but about one magnetic run in fifty ended in another state."}, "notes": ["The values with spin–orbit coupling rest on a further run, with no atom moved. All the others leave it out.", "The hull is built from a list of measured and predicted phases of these elements, in the same method. Most of those were relaxed by a learned potential and then loosely by DFT, which in a few left the potential's cell as it was.", "The states at the Fermi level are averaged over about 0.1 eV.", "A label such as In1 counts that element's sites, in the structure's order.", "The formation energy is relative to tetragonal In, α-Ga and grey Sn.", "Our list of phases has no other structure of this formula, so none was compared.", "r²SCAN puts grey tin, the reference for Sn, about 0.1 eV per atom too far below white tin, the metal (against the real difference in Mehl et al., arXiv:2010.07168). So a metal's formation energy can be about 0.1 eV too high for each Sn atom, as our fit to measured intermetallics also finds, with a wide scatter. That changes its energy above the hull only where elemental Sn is a competing phase."], "structure": {"cell": {"a": 11.637, "b": 13.999, "c": 5.972, "beta": 114.96}, "sites": [["In", "8f", 0.0511, 0.1778, 0.0422], ["In", "8f", 0.1595, 0.3209, 0.678], ["Ga", "4e", 0, 0.5161, 0.25], ["Ga", "8f", 0.1258, 0.0031, 0.3495], ["Sn", "8f", 0.1859, 0.3894, 0.2088]], "relaxed_in": "r²SCAN", "before_relaxation": {"source": "a calculated one from the Alexandria database", "space_group": "C2/c", "cell": {"a": 11.384, "b": 14.286, "c": 6.13, "beta": 115.04}, "sites": [["In", "8f", 0.0461, 0.1752, 0.032], ["In", "8f", 0.154, 0.3344, 0.6438], ["Ga", "4e", 0, 0.5046, 0.25], ["Ga", "8f", 0.1289, 0.0094, 0.3988], ["Sn", "8f", 0.1908, 0.3811, 0.1769]]}}, "values": {"formation_energy_eV_per_atom": 0.087, "energy_above_hull_meV_per_atom": 87, "cohesive_energy_eV_per_atom": 2.65, "band_gap_eV": 0.0, "states_at_fermi_level_per_eV_per_atom": 0.39, "unenhanced_sommerfeld_coefficient_mJ_per_K2_per_mol_of_atoms": 0.92, "density_g_per_cm3": 6.82, "volume_Å3_per_atom": 24.5, "magnetic_order": "none", "formation_energy_with_spin_orbit_eV_per_atom": 0.088, "band_gap_with_spin_orbit_eV": 0.0, "states_at_fermi_level_with_spin_orbit_per_eV_per_atom": 0.39, "dimensions_of_bonding": 3, "is_polar": false, "nearest_neighbours_Å": {"Ga–Ga": 2.65, "Ga–Sn": 2.85, "In–Ga": 2.96, "In–In": 3.0}, "neighbours": {"In1": "4 Ga (2 at 2.96 to 3.06 and 2 at 3.43 to 3.47 Å), 5 In at 3.00 to 3.56 Å and 1 Sn at 3.30 Å", "In2": "3 In (1 at 3.00, 1 at 3.06 and 1 at 3.56 Å), 1 Ga at 3.08 Å and 3 Sn (1 at 3.10, 1 at 3.20 and 1 at 3.37 Å)", "Ga1": "4 Sn (2 at 2.89 and 2 at 2.99 Å), 2 Ga at 3.02 Å and 2 In at 3.08 Å", "Ga2": "3 Ga (1 at 2.65 and 2 at 2.99 Å), 2 Sn at 2.85 and 3.02 Å and 5 In (2 at 2.96 to 3.06 and 3 at 3.43 to 3.56 Å)", "Sn": "4 Ga at 2.85 to 3.02 Å and 4 In at 3.10 to 3.37 Å"}, "lowest_mixture_of_other_formulas": [{"formula": "In", "share_of_atoms": 0.444}, {"formula": "Ga", "share_of_atoms": 0.333}, {"formula": "Sn", "share_of_atoms": 0.222}], "energy_above_that_mixture_meV_per_atom": 87}, "notes_on_the_results": {"notes": ["DFT reaches this structure both by itself and after a learned potential has taken the relaxation's first steps. No distortion of lower symmetry was looked for, except any that an order of spins or orbitals brings, so the crystal may be unstable against one.", "No moments survive from a start with parallel spins."]}, "run_times": {"relaxation_and_ground_state": ["The learned potential PET-MAD, first guess at the structure, which DFT may not use (18 atoms): 11 s on 4 vCPUs (Intel Xeon).", "r²SCAN single point, 2 runs (18 atoms, 24 k-points, spin-polarised): 42 to 43 s each on 4 vCPUs (Intel Xeon).", "r²SCAN single point, 3 runs (18 atoms): from 5 s (72 k-points, light settings) to 13 s (216 k-points) on 16 vCPUs, summing to 30 s.", "r²SCAN relaxation, 4 runs (18 atoms): from 8 s (45 k-points, 5 steps) to 56 s (96 k-points, 10 steps) on 16 vCPUs, summing to 1.9 min.", "r²SCAN single point with band energies (18 atoms, 105 k-points, bands at 181 k-points): 24 s on 16 vCPUs (AMD EPYC).", "r²SCAN single point with density of states (18 atoms, 45 k-points, 360-point k-mesh for the density of states): 14 s on 16 vCPUs (AMD EPYC).", "r²SCAN+SOC single point with density of states (18 atoms, 45 k-points, 360-point k-mesh for the density of states): 2.1 min on 16 vCPUs (Intel Xeon).", "Together these used 89 vCPU-minutes."]}}